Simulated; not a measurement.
{"subject": "Segregation of Mg to the coincidence interface of Ru(0001) with N-terminated wurtzite AlN(000-1)", "series": ["Guests at the coincidence interface of Ru(0001) with N-terminated wurtzite AlN(000-1), in which the guest changes", "Mg at the interfaces of Ru (hcp), in which the other material or the faces that meet changes"], "method": "Plane-wave PAW r²SCAN, at a cutoff of 510 eV, with no spin–orbit coupling, zero-point energy or entropy. The periodic cell has 156 sites and one guest for every 0.76 nm² of the interface, 9.4 Å from its images. Its size is fixed, and its second interface, whose atoms are held, is 15.0 Å away across the Ru. The learned potential PET-MAD proposed forms at the interface from 19 starts. r²SCAN relaxed 3 of those forms, mostly the likeliest to be lowest. The perfect crystal, in a cell of 96 sites, was searched likewise. The starts had the guest both on sites and in holes, and an atom that it replaces goes to the perfect crystal. A guest beside a vacancy wasn't tried, and a large one may lie lower there. Nor was it tried on the sites of the AlN or inside that, where it may lie lower. Relaxations ran to 0.015 eV/Å, looser than the program's default, on 6 k-points with a Gaussian smearing of 0.25 eV. Each energy is a single point on 31 k-points, at a smearing of 0.15 eV, with a search for lower electronic states, extrapolated to no smearing. In those the program solves a few k-points and interpolates to the rest, which isn't its default, and the search's trials take a coarser mesh. The other cells' meshes are about as dense. The other methods are such single points on r²SCAN's lowest structures, scaled to their own volume of Ru: PBEsol (480 eV, lengths × 0.9954) and RPBE (480 eV, lengths × 1.0116). Neighbours are an element's atoms up to 1.25 times as far as its nearest. A segregation energy is a form's energy less that of the guest's lowest form in the perfect crystal, so a negative one means that the interface binds it. Whether the guest would dissolve or precipitate isn't tested.", "known_errors": "In our tests on 6 cases at interfaces, twice the area moved the lowest segregation energy by 0.04 eV on average (8% of the mean size, and at most 0.11 eV), and the change in the work of separation by 0.07 eV on average (8% of the mean size, and at most 0.18 eV). Harder searches on other potentials found a form over 0.05 eV lower, in the bulk or at the interface, in none of 20 random cases, and on the faces in 4 of 20. None of those tests had a compound wire or SiO2. ", "lab_check": "Too few measurements could be compared to pass or fail our segregation energies at interfaces. Against the only one, a loosely measured enthalpy at Al's interface with Al₂O₃, r²SCAN bound the guest too weakly, by 57% of the measured size.", "clean_interface": {"method": "r²SCAN", "surface_cells_of_wire_and_partner": [4, 3], "angle_between_their_shortest_lattice_vectors_deg": 30.0, "wire_strain_percent": 0, "partner_principal_strains_percent": [0.5, 0.5], "wire_thickness_A": 15.0, "partner_thickness_A": 10.3, "wire_atoms_in_a_full_layer": 12, "wire_atoms_added_at_the_interface": 0, "wires_outer_layers": [{"atoms": 12, "spacing_from_the_partners_first_layer_A": 2.09}], "pairs_across_the_interface": {"Ru-Al": {"shortest_A": 2.83, "within_3.2_A": {"pairs_per_nm2": 11.8, "mean_A": 2.83}}, "Ru-N": {"shortest_A": 2.2, "within_2.6_A": {"pairs_per_nm2": 11.8, "mean_A": 2.2}}}, "work_of_separation_J_m2": 3.52, "work_of_parting_one_layer_within_the_wire_J_m2": 5.36, "found_by": "learned potentials' searches over translations and the number of the wire's atoms, with the lowest forms relaxed in r²SCAN. The orientation and termination were chosen, and the interface was kept sharp."}, "in_the_perfect_crystal": [{"form": "in place of Ru", "r²SCAN": {"site_without_the_guest": {"neighbours": "12 Ru at a mean 2.67 Å", "Voronoi_volume_A3": 13.5}, "guest_to_neighbours_A": {"Ru": [2.69, 2.69, 2.69, 2.69, 2.69, 2.69, 2.74, 2.74, 2.74, 2.74, 2.74, 2.74]}, "guest_Voronoi_volume_A3": 14.1, "largest_move_of_the_host_A": 0.05, "guest_Bader_charge_e": 1.6}}], "at_the_interface": [{"form": "in place of Ru, 0.5 Å from the plane (the roomiest site)", "such_places_per_nm2": 3.95, "r²SCAN": {"site_without_the_guest": {"neighbours": "9 Ru at a mean 2.65 Å, 3 N at a mean 2.80 Å and 3 Al at a mean 3.23 Å", "Voronoi_volume_A3": 13.7}, "guest_off_that_site_A": 0.6, "guest_to_neighbours_A": {"N": [2.33, 2.33, 2.33], "Ru": [2.64, 2.64, 2.64, 2.92, 2.92, 2.92, 3.05, 3.05, 3.05], "Al": [2.8, 2.8, 2.8]}, "guest_Voronoi_volume_A3": 13.5, "largest_move_of_the_host_A": 0.06, "guest_Bader_charge_e": 1.65, "segregation_energy_eV": -1.82}}, {"form": "in place of Ru, 1.0 Å from the plane", "such_places_per_nm2": 11.84, "r²SCAN": {"site_without_the_guest": {"neighbours": "1 N at a mean 2.20 Å, 9 Ru at a mean 2.67 Å and 3 Al at a mean 3.26 Å", "Voronoi_volume_A3": 13.3}, "guest_to_neighbours_A": {"N": [2.1], "Ru": [2.61, 2.74, 2.75, 2.76, 2.78, 2.79, 2.81, 2.86, 2.88], "Al": [2.65]}, "guest_Voronoi_volume_A3": 14.0, "largest_move_of_the_host_A": 0.12, "guest_Bader_charge_e": 1.62}}, {"form": "in place of Ru, 3.1 Å from the plane (the tightest site)", "such_places_per_nm2": 11.84, "r²SCAN": {"site_without_the_guest": {"neighbours": "12 Ru at a mean 2.65 Å", "Voronoi_volume_A3": 13.2}, "guest_to_neighbours_A": {"Ru": [2.58, 2.59, 2.65, 2.68, 2.68, 2.69, 2.7, 2.71, 2.72, 2.74, 2.74, 2.76]}, "guest_Voronoi_volume_A3": 13.7, "largest_move_of_the_host_A": 0.09, "guest_Bader_charge_e": 1.6}}], "lowest_form": {"segregation_energy_eV": {"r²SCAN": -1.82, "PBEsol": -1.84, "RPBE": -1.65}, "agreement": "The methods agree on the sign. In r²SCAN, PBEsol and RPBE the interface binds the guest. They span 0.19 eV, or 10% of the largest."}, "cohesion": {"method": "The cell is parted between its two materials by 13 Å of vacuum, with a dipole correction, and relaxed. The change in the work of separation is the guest's energy on the faces less that in its lowest form at the interface (Rice and Wang's measure), so a positive one strengthens it and a negative one embrittles it. This is ideal brittle parting, with no plasticity, and it matters only as far as the guest gathers there. r²SCAN relaxed 3 of the potential's forms on the faces. The two materials stay joined at the cell's second interface.", "lab_check": "This sort missed its lab check, of the sign of a guest's effect on adhesion. With the guest in the lowest form that counted on either face, r²SCAN (in some cases r²SCAN+rVV10) had the right sign in 12 of 13 cases where it lowers a measured adhesion, and in 6 of 11 where it raises one (3 of 11 before we found values on oxides' faces unsound, and stopped counting them). With the guest kept on the wire's face those were 9 of 13 and 9 of 11. Most of the measurements are loose, and a bare face can be far more reactive than a real one.", "doubts": ["Some of these results are doubtful; see the notes after them."], "with_the_guest_on_the_face_of_the_wire": {"form": "in place of Ru, 0.5 Å beyond the outermost plane of the face of Ru", "r²SCAN": {"site_without_the_guest": {"neighbours": "9 Ru at a mean 2.66 Å"}, "guest_off_that_site_A": 0.53, "guest_to_neighbours_A": {"Ru": [2.81, 2.81, 2.82, 2.82, 2.82, 2.82, 3.01, 3.01, 3.01]}, "largest_move_of_the_host_A": 0.06, "guest_Bader_charge_e": 1.51, "change_in_work_function_eV": -0.17, "segregation_energy_eV": -1.76}, "change_in_work_of_separation_eV_per_guest": {"r²SCAN": 0.06, "PBEsol": -0.06, "RPBE": 0.05}, "at_this_coverage": {"r²SCAN": {"J_m2": 0.01, "percent_of_the_clean_work": 0.4}}, "agreement": "The methods disagree on the sign. In PBEsol it lowers the work of this parting, which isn't the easiest. In r²SCAN it raises the work of this parting, which isn't the easiest. In RPBE the value is within 0.05 eV of zero. They span 0.12 eV, or 200% of the largest."}, "with_the_guest_on_the_face_of_the_other_material": {"form": "added, 1.3 Å beyond the outermost plane of the face of AlN", "r²SCAN": {"guest_to_neighbours_A": {"N": [2.07, 2.07, 2.09], "Al": [2.58, 2.59, 2.59]}, "largest_move_of_the_host_A": 0.26, "guest_Bader_charge_e": 1.67, "change_in_work_function_eV": -1.31, "segregation_energy_eV": -4.42}, "change_in_work_of_separation_eV_per_guest": {"r²SCAN": -2.6, "PBEsol": -3.12, "RPBE": -2.49}, "at_this_coverage": {"r²SCAN": {"J_m2": -0.55, "percent_of_the_clean_work": -15.6}}, "agreement": "The methods agree on the sign. In r²SCAN, PBEsol and RPBE it lowers the work of separation of the interface. They span 0.63 eV, or 20% of the largest."}, "notes_on_the_results": {"doubts": ["In r²SCAN, PBEsol and RPBE, on the faces, the cell without the guest is magnetic, and the guest can change its moments."]}}, "structure": {"about": "The lowest form at the interface, relaxed in r²SCAN, in Å, from the guest outwards. The interface is normal to z.", "cell": [[8.113, 4.684, 0.0], [-8.113, 4.684, 0.0], [0.0, 0.0, 25.293]], "atoms": "Mg 0.00 0.00 0.00; N 0.89 -1.53 1.51; N 0.88 1.54 1.51; N -1.78 0.00 1.51; Ru 1.29 -2.23 -0.59; Ru -2.58 0.00 -0.59; Ru 1.29 2.23 -0.59; Al 1.83 0.00 2.12; Al -0.92 1.58 2.12; Al -0.92 -1.59 2.12; Ru -1.43 2.48 -0.56; Ru -1.44 -2.48 -0.56; Ru 2.87 -0.01 -0.56; Ru 1.35 0.74 -2.64; Ru -1.32 0.79 -2.64; Ru -0.03 -1.54 -2.64; N 3.59 0.00 1.53; N -1.80 3.11 1.53; N -1.80 -3.11 1.53; Ru 0.00 3.11 -2.61; Ru -2.69 -1.56 -2.61; Ru 2.70 -1.56 -2.61; Al 1.80 3.11 2.05; Al 1.79 -3.11 2.05; Al -3.60 0.00 2.05; N 1.80 0.00 4.00; N -0.90 1.56 4.00; N -0.90 -1.56 4.00; Ru -4.12 -2.22 -0.56; Ru -4.13 2.22 -0.56; Ru 0.00 0.00 -4.74; Ru -4.04 0.77 -2.64; Ru 1.35 -3.89 -2.64; Ru 2.69 3.12 -2.64; Ru 4.07 0.81 -2.63; Al 0.90 1.57 4.57; Al 0.90 -1.57 4.57; Al -1.81 0.00 4.57; N -4.49 -1.58 1.51; N -4.50 1.58 1.51; Al 4.51 1.55 2.07; Al 4.51 -1.55 2.08; N 1.80 3.12 3.96; N 1.80 -3.12 3.96; N -3.61 0.00 3.96; Ru 5.41 0.00 -0.62; Ru -5.41 0.00 -0.63; Ru -2.69 0.00 -4.75; Ru 1.35 2.33 -4.75; Ru 1.35 -2.33 -4.75; Ru -1.36 -2.35 -4.75; Ru -1.35 2.35 -4.76; Ru 2.71 0.00 -4.76; Al 3.61 0.00 4.57; Al -1.81 3.13 4.57; Al -1.81 -3.13 4.57; Ru 5.38 -1.57 -2.63; N 4.51 1.56 3.98; N 4.51 -1.56 3.98; Al -4.51 -1.56 4.55; Al -4.51 1.56 4.55; Ru -4.05 -2.34 -4.74; Ru 0.01 4.68 -4.74; Ru 4.05 -2.34 -4.74; N 0.90 -1.56 6.47; N 0.90 1.56 6.47; N -1.80 0.00 6.47; Ru 1.35 0.78 -6.89; Ru 0.00 -1.56 -6.89; Ru -1.35 0.78 -6.89; Ru 5.41 0.00 -4.74; Ru -5.41 0.00 -4.75; Al 1.81 0.00 7.05; Al -0.90 1.56 7.05; Al -0.90 -1.56 7.05; Ru 6.78 0.75 -2.63; N -7.24 0.00 1.51; N 3.61 0.00 6.47; N -1.80 -3.12 6.47; N -1.80 3.12 6.47; Al 7.20 0.00 2.07; Ru 0.00 3.12 -6.88; Ru 2.70 -1.56 -6.88; Ru -2.70 -1.56 -6.88; Al 1.80 3.12 7.04; Al 1.80 -3.12 7.04; Al -3.61 0.00 7.04; Ru -7.97 0.00 -0.57; N -4.51 -1.56 6.45; N -4.51 1.56 6.45; Ru -4.06 0.78 -6.89; Ru 4.06 0.78 -6.90; N 7.20 0.00 3.98; Al 4.50 -1.57 7.05; Al 4.50 1.57 7.05; Al -7.21 0.00 4.55; Ru -5.41 -1.56 -6.89; Ru 5.41 -1.56 -6.90; Ru 0.00 0.00 -9.01; N 1.81 0.00 8.95; N -0.90 -1.57 8.95; N -0.91 1.57 8.95; Ru -1.35 -2.33 -9.04; Ru 2.70 0.00 -9.04; Ru -1.35 2.33 -9.04; Ru 1.36 2.35 -9.04; Ru -2.71 0.00 -9.04; Ru 1.36 -2.35 -9.04; N 1.80 -3.12 8.95; N -3.60 0.00 8.95; N 1.80 3.12 8.95; N -7.21 0.00 6.45; Ru 6.76 0.78 -6.90; Ru -6.76 0.78 -6.89; Al 0.89 -1.54 9.57; Al -1.78 0.00 9.57; Al 0.89 1.54 9.57; Al 7.22 0.00 7.05; N 4.50 -1.57 8.95; N 4.50 1.57 8.95; Ru 4.06 -2.33 -9.03; Ru 4.06 2.34 -9.03; Al -1.81 -3.14 9.57; Al 3.63 0.00 9.57; Al -1.81 3.14 9.57; Ru -5.41 0.00 -9.03; Ru 5.41 0.00 -9.03; Al -4.52 -1.54 9.57; Al -4.52 1.54 9.57; Ru -1.36 0.76 -11.15; Ru 1.34 0.80 -11.15; Ru 0.02 -1.56 -11.15; N 7.22 0.00 8.95; Ru 0.00 3.12 -11.14; Ru -2.70 -1.56 -11.14; Ru 2.70 -1.56 -11.14; Ru -1.37 -3.89 -11.15; Ru 4.05 0.76 -11.15; Ru -2.68 3.13 -11.15; Ru -4.07 0.80 -11.15; Al -7.19 0.00 9.57; Ru 0.00 0.00 12.04; Ru 8.11 0.00 -9.03; Ru 2.70 -0.01 12.07; Ru -1.36 -2.33 12.07; Ru -1.34 2.34 12.07; Ru 1.36 -2.34 12.07; Ru 1.35 2.35 12.07; Ru -2.71 -0.01 12.07; Ru -5.39 -1.56 -11.15; Ru 4.05 -2.33 12.07; Ru -4.05 -2.34 12.07; Ru -0.01 4.68 12.07; Ru -6.77 0.76 -11.15; Ru 5.41 0.00 12.04; Ru -5.41 0.00 12.04"}, "run_times": ["relaxations with the learned potential PET-MAD, which propose the guest's sites, 3 runs (96 to 156 atoms): 132 to 184 s each on 16 vCPUs (AMD EPYC, Intel Xeon).", "r²SCAN relaxation, 9 runs (96 to 156 atoms): 80 to 581 s each on 8 vCPUs (AMD EPYC, AMD EPYC 9755, Intel Xeon).", "r²SCAN single point, with a search for lower electronic states, in the DFT code, 2 runs (96 atoms): 664 to 727 s each on 8 vCPUs (AMD EPYC).", "PBEsol stresses of the perfect crystal, for its lattice, in the DFT code (2 atoms): 13 s on 16 vCPUs (AMD EPYC).", "PBEsol single point, with a search for lower electronic states, in the DFT code, 2 runs (96 atoms): 578 to 722 s each on 8 vCPUs (AMD EPYC).", "RPBE stresses of the perfect crystal, for its lattice, in the DFT code (2 atoms): 13 s on 16 vCPUs (AMD EPYC).", "RPBE single point, with a search for lower electronic states, in the DFT code, 2 runs (96 atoms): 450 to 588 s each on 8 vCPUs (AMD EPYC).", "r²SCAN single point, with a search for lower electronic states, in the DFT code, 3 runs (156 atoms): 763 to 1,001 s each on 16 vCPUs (AMD EPYC, Intel Xeon, Intel Xeon 6975P-C).", "r²SCAN single point, with a search for lower electronic states, in the DFT code, in which at least one calculation stopped for want of memory (156 atoms): 1,040 s on 16 vCPUs (AMD EPYC).", "r²SCAN single point, with a search for lower electronic states, in the DFT code (156 atoms): 809 s on 32 vCPUs (AMD EPYC).", "PBEsol single point, with a search for lower electronic states, in the DFT code, 2 runs (156 atoms): 506 to 614 s each on 16 vCPUs (AMD EPYC, AMD EPYC 9755).", "RPBE single point, with a search for lower electronic states, in the DFT code, 2 runs (156 atoms): 441 to 667 s each on 16 vCPUs (AMD EPYC, AMD EPYC 9755).", "r²SCAN relaxation, 4 runs (156 to 157 atoms): 873 to 1,489 s each on 16 vCPUs (AMD EPYC, Intel Xeon).", "r²SCAN relaxation (156 atoms): 43 s on one H100.", "r²SCAN single point, with a search for lower electronic states, in the DFT code (156 atoms): 125 s on one H200.", "r²SCAN single point, with a search for lower electronic states, in the DFT code, 3 runs (156 to 157 atoms): 136 to 143 s each on one H100.", "PBEsol single point, with a search for lower electronic states, in the DFT code, 3 runs (156 to 157 atoms): 79 to 122 s each on one H100.", "PBEsol single point, with a search for lower electronic states, in the DFT code (156 atoms): 87 s on one H200.", "RPBE single point, with a search for lower electronic states, in the DFT code, 3 runs (156 to 157 atoms): 87 to 110 s each on one H100.", "RPBE single point, with a search for lower electronic states, in the DFT code (156 atoms): 95 s on one H200."]}